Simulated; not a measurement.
{"formula": "Zr2Ag3In3", "space_group": "Pmmm", "property": "Bader charges", "method": {"name": "r²SCAN, with Bader's analysis of the density", "program": "our DFT code", "known_error": "In our tests on over 100 crystals, our DFT code's and VASP's mean charges of an element differed by 0.01 e in the median, and by about 0.3 e at most, in perchlorates, where our DFT code's match a calculation with all the electrons."}, "notes": ["Sites are numbered by element in the order of the structure's list, and are given only where an element's atoms differ by 0.05 e or more.", "A Bader charge is not an oxidation state: in a salt it's usually smaller, and in an alloy it also counts how the atoms share the space.", "Our own script averages the atoms' charges, and gives any maximum of the density on a bond between two like atoms of a non-metal or metalloid to those atoms.", "Electrons between the atoms, as in an electride, count as an atom's unless the density has a maximum there."], "structure": {"cell": {"a": 4.408, "b": 4.481, "c": 8.264}, "sites": [["Zr", "2q", 0, 0, 0.2505], ["Ag", "1e", 0, 0.5, 0], ["Ag", "2t", 0.5, 0.5, 0.2413], ["In", "1b", 0.5, 0, 0], ["In", "1d", 0.5, 0, 0.5], ["In", "1g", 0, 0.5, 0.5]], "relaxed_in": "r²SCAN", "starting_structure": "a calculated one from the Alexandria database"}, "values": {"mean_charges_e": {"Zr": 1.35, "Ag": -0.56, "In": -0.34}, "charges_of_unlike_sites_e": {"In1": -0.3, "In2": -0.37, "In3": -0.36}, "mean_basin_volumes_Å3": {"Zr": 16.3, "Ag": 21.0, "In": 22.5}}, "ground_state": {"method": "r²SCAN", "program": "our DFT code", "energy_above_hull_meV_per_atom": 70, "magnetic_order": "none"}, "run_times": {"this_property": ["Our DFT code, r²SCAN single point with Bader charges (8 atoms, 540 k-points): 24 s on 4 vCPUs (AMD EPYC)."]}}